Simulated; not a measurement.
{"material": "amorphous Hf₇₅Sr₂₅ oxide", "nominal_atomic_percent": {"Hf": 27.27, "O": 63.64, "Sr": 9.09}, "how_its_cells_were_made": "The learned potential PET-MAD-S 1.6 cooled 6 melts of about 99 atoms (starting temperature 4300 to 4500 K) at 95 to 99 K/ps, with its pressure corrected to DFT's, to 45% of their starting temperature, and then to 300 K in a few ps. VASP, in r²SCAN+rVV10 without spin, then relaxed each glass's atoms and volume at 0 K. Springs kept the hot anions from pairing. So fast a quench leaves more disorder than a real glass has, and the composition may really crystallise or unmix.", "cell": "Number 3 of 6. One cell's values scatter about the glass's.", "atoms_in_the_cell": {"Hf": 27, "O": 63, "Sr": 9}, "structure": {"method": "A learned potential's quench, last relaxed in r²SCAN+rVV10 by our DFT code.", "cubic_cell_side_angstrom": 11.12, "positions_angstrom": {"Hf": [[6.46, 9.58, 2.13], [1.42, 4.38, 1.5], [8.11, 8.28, 10.48], [3.49, 7.13, 2.59], [6.08, 6.86, 7.48], [0.97, 10.35, 6.7], [1.69, 10.69, 1.29], [10.51, 2.36, 10.13], [9.69, 5.47, 11.0], [9.48, 3.14, 2.31], [9.29, 1.32, 6.92], [4.92, 1.49, 7.75], [9.83, 10.85, 0.89], [6.69, 10.04, 7.34], [9.16, 7.0, 2.91], [0.96, 8.41, 4.07], [7.94, 3.73, 8.82], [3.64, 2.9, 10.91], [3.28, 5.83, 9.85], [6.63, 1.94, 4.33], [1.88, 0.28, 9.43], [2.15, 3.18, 7.53], [8.08, 4.84, 5.71], [11.07, 4.73, 4.76], [1.27, 7.87, 0.03], [4.52, 1.1, 2.03], [6.19, 7.19, 4.42]], "O": [[9.96, 4.18, 9.36], [0.44, 0.71, 10.9], [3.01, 0.84, 0.17], [7.61, 8.38, 3.49], [11.11, 9.33, 0.58], [10.76, 3.63, 0.6], [9.47, 7.01, 9.66], [3.63, 2.41, 6.46], [11.04, 6.41, 3.73], [0.34, 3.46, 3.05], [1.45, 3.8, 5.74], [0.79, 2.07, 8.62], [3.23, 7.1, 0.46], [4.67, 4.66, 10.64], [6.47, 8.31, 0.5], [5.58, 10.91, 8.78], [2.75, 10.85, 7.5], [5.71, 8.76, 6.2], [4.48, 7.09, 8.72], [9.08, 5.0, 1.88], [8.9, 7.29, 0.98], [5.92, 0.09, 3.38], [2.09, 4.26, 10.63], [7.81, 4.63, 10.62], [6.46, 3.65, 5.32], [5.87, 0.52, 6.24], [10.0, 5.56, 6.2], [11.03, 0.83, 6.05], [2.29, 9.69, 10.58], [1.68, 7.14, 9.36], [5.11, 6.0, 3.11], [8.24, 10.54, 2.02], [3.33, 2.0, 9.03], [7.61, 6.99, 6.06], [9.22, 1.7, 0.62], [0.53, 8.41, 6.19], [2.71, 7.47, 4.48], [2.83, 2.91, 1.66], [2.86, 4.9, 8.03], [2.46, 5.44, 2.79], [8.34, 1.29, 5.19], [5.39, 10.72, 0.87], [7.69, 5.86, 3.87], [0.08, 0.31, 2.38], [7.56, 2.61, 2.69], [0.35, 10.4, 8.55], [4.71, 2.32, 3.63], [6.26, 2.54, 8.69], [1.63, 10.21, 4.74], [8.65, 10.13, 10.46], [7.07, 8.38, 8.63], [4.97, 6.28, 5.93], [4.98, 8.56, 3.23], [5.37, 2.36, 0.67], [1.95, 8.67, 2.16], [2.95, 0.12, 2.76], [8.92, 1.72, 9.0], [0.41, 6.16, 0.73], [9.36, 3.79, 4.35], [8.76, 3.26, 6.96], [10.25, 8.69, 3.33], [7.16, 5.21, 7.75], [8.58, 10.43, 6.96]], "Sr": [[7.02, 0.97, 10.65], [6.37, 4.57, 1.46], [4.63, 9.11, 10.26], [8.99, 10.33, 4.31], [9.68, 7.61, 7.38], [2.64, 7.08, 6.93], [1.46, 1.55, 4.07], [4.13, 10.23, 4.85], [4.04, 4.32, 4.71]]}}, "density": {"method": "The volume that VASP's r²SCAN+rVV10 gave after the learned potential's quench.", "known_error": "It was 4% from the measured density (root mean square) in 45 oxide glasses and dense films.", "g_per_cm3": 7.99}, "thermal_conductivity": {"method": "Calculated by the harmonic theory of Allen and Feldman, in r²SCAN+rVV10 without spin, by our plane-wave PAW DFT code. That relaxed the cell's atoms again at its volume, to 0.003 eV/Å, and found its force constants by perturbation theory, at 500 eV and Γ. They were interpolated to 4×4×4 wavevectors, with the long-ranged forces of the Born charges. A mode's diffusivity sums its couplings to the others by the heat flux, and we gave that sum's delta function a Gaussian's standard deviation of 1 meV, which is four spacings of the lower half of the modes. The modes have Bose–Einstein statistics, and the structure is frozen at every temperature. Anharmonicity, the long free paths of sound waves, any electrons' heat and a film's interfaces are left out.", "known_error": "It usually reads low, and it failed its check on films. For about 55 bulk oxide glasses at room temperature, it gave a median 0.8 of the measured value, and 0.65 to 1.1 for eight in ten. About a quarter of those were measured as diffusivities, which we multiplied by our own heat capacities. For 19 oxide and nitride films the median was 0.8 too, but that range was 0.5 to 1.6, and it predicted the changes between one laboratory's films no better than assuming none. In–Zn and In–Ga–Zn oxides read 0.45 to 0.75, and no oxide of Hf or Zr could be checked. Other temperatures are nearly unchecked, and the cold values can be much lower still, as Si₃N₄'s was at 100 K.", "at_300_k_w_per_m_k": 0.732, "along_x_y_and_z_at_300_k_w_per_m_k": [0.67, 0.775, 0.753], "by_temperature_w_per_m_k": {"100 K": 0.396, "150 K": 0.525, "200 K": 0.619, "250 K": 0.686, "300 K": 0.732, "400 K": 0.789, "500 K": 0.821, "600 K": 0.839}}, "dielectric_response": {"method": "Perturbation theory in r²SCAN+rVV10 by our DFT code, on a shifted 2×2×2 mesh, with the ions' part from the harmonic modes at Γ. One soft mode can dominate that part in a cell.", "known_error": "These weren't themselves checked against measurements. In 356 oxide cells both constants were a median 2% above those of a method in VASP, whose static constant erred by about 25% against measured oxides. That one was 1.6 to 1.8 times too high for five of nine films with much La or Zr, and only 0.4 to 0.6 of the four highest measured constants, those of Nb₂O₅, SrTa₂O₆, LaLuO₃ and a bismuth borate.", "electronic_dielectric_constant": 3.9, "static_dielectric_constant": 15.2, "mean_born_charges_e": {"Hf": 4.7, "O": -2.39, "Sr": 2.63}}, "run_times": ["r²SCAN+rVV10 relaxation, perturbation theory with a field and Allen–Feldman sums in our DFT code (99 atoms): 838 s on 16 vCPUs (AMD EPYC)."]}